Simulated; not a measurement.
{"material": "amorphous SiO₂/largely crystalline HfO₂ with an oxide layer of 75% Ge and 25% Ce", "family": "dipole layers between amorphous silica and largely crystalline hafnia", "design": {"dopant": "Ge", "codopant": "Ce", "share": 25}, "added_cations_1e14_per_cm2": {"Ce": 1.81, "Ge": 5.44}, "method": "Learned potentials made this structure. NEP89 quenched the two films, and PET-MAD relaxed them, and then, with every mass set to 25 u, melted the middle of the stack at 5000 K, held it at 3200 K for 4.5 ps, cooled it to 1400 K in 9 ps and then to 100 K, and relaxed it. r²SCAN at 500 eV (PAW, Γ point, dipole correction) then relaxed it for up to 12 steps, towards 0.12 eV/Å. Atoms tagged 0 stayed where the potentials put them, and those tagged 2 moved as one body. The undoped stacks' and crystalline oxides' values were calculated beforehand in the DFT code, with the same PAW files. A threshold shift is the vacuum step of a blank, which is the same stack with a layer of HfO₂, less this stack's.", "check_against_measurements": "This method missed its check: for six elements, differences between mean shifts were 0.32 V off, where 0.25 was allowed and predicting no change gives 0.44. That supports a large change's direction, and not its size. The other quantities are unchecked. No measured shift was compared for Ce. No measured shift was compared for Ge.", "limits": "There is no silicon channel, gate metal or fixed charge, and the layer was put at the interface by hand. The potentials have no explicit long-range electrostatics. PET-MAD's energies favour large dipoles more than r²SCAN's do, so it probably exaggerates differences between layers. The slab's free faces can set its gap. The melt's height is fixed by an assumed volume for each oxide, which the added thickness mostly repeats.", "note": "This is one small glass. Its step scatters from glass to glass by 0.6 to 1.2 V, depending on the layer, so only the mean of many is a prediction. A state's shares are as the DFT code divides it among the atoms, and another division would give other shares.", "zero_of_the_shifts": "The blank only adds HfO₂ to HfO₂, which should shift nothing, yet its vacuum step lies 0.26 ± 0.05 V from that of the stack with no layer, for an unknown cause. So the zero of these shifts is unsure by about that much, and those from the blank were mostly more negative than the measured ones.", "threshold_shift_of_all_cells_V": {"mean": -0.281, "standard_error": 0.07, "cells": 121, "mean_from_the_stack_with_no_layer": -0.006}, "left_out_of_the_mean_because": "the gap was under 0.2 eV", "r2SCAN": {"vacuum_step_hafnia_less_silica_eV": 1.664, "slab_gap_eV": 0.025, "highest_filled_state_shares": {"O": 0.94, "Si": 0.0, "Hf": 0.04, "Ge": 0.0, "Ce": 0.01}, "lowest_empty_state_shares": {"O": 0.03, "Si": 0.0, "Hf": 0.0, "Ge": 0.0, "Ce": 0.97}, "threshold_shift_V": -3.046, "largest_force_left_eV_per_angstrom": 0.059, "dopants": {"Ce": {"effective_coordination_number": 3.46, "oxygen_bond_angstrom": 2.124, "share_of_its_oxygens_on_Si": 0.5, "share_of_its_oxygens_on_Hf": 0.25}, "Ge": {"effective_coordination_number": 4.01, "oxygen_bond_angstrom": 1.761, "share_of_its_oxygens_on_Si": 0.43, "share_of_its_oxygens_on_Hf": 0.29}}, "Si_O_Si_bridges": 40, "oxygens_on_one_Si": 16, "O_O_bonds": 0}, "structure_from_the_learned_potentials": {"cell_angstrom": [10.5, 10.5, 29.0], "elements": "O O O O O O O O Si O Si O O O Si O Si O O Si O Si O O Si Si Si O O O Si O O O Si O Si O O O Si O O O O O O O O Si Si Si Si O Si O O O O Si O O Si O Si O Si O O O Si Si Hf O O Hf Hf O O O O Hf O O O O O Hf O Hf O O O O Hf O O Hf O Hf O Hf O O O O O O Hf O O O O Hf Hf Hf O Hf O O Hf O O O Hf O Hf O O O Hf Hf O O Hf O Hf O O O Hf O Hf O O O O Ge Ge Ce O Ge Ce O O O O O O Ge O Ge O O O O O Ge", "tags": "001010101101101100101000000111100101010101101000101000101111001110101011212122221212212111121121211212122211222212112122112122122122112111121211111111111111111111111111", "positions_angstrom": [[5.346, 7.885, 5.393], [6.791, 5.822, 5.794], [10.271, 0.466, 8.901], [0.037, 2.566, 6.609], [7.675, 4.719, 10.173], [3.437, 4.273, 8.028], [10.075, 4.839, 9.279], [1.665, 0.792, 5.641], [7.04, 5.891, 16.419], [8.475, 9.306, 9.686], [1.586, 2.216, 6.403], [8.155, 1.952, 12.654], [1.33, 9.281, 10.217], [2.336, 8.826, 7.139], [8.654, 0.273, 9.068], [1.864, 3.679, 9.803], [7.77, 0.373, 6.242], [4.191, 5.452, 5.769], [1.182, 4.384, 13.884], [1.474, 7.513, 7.616], [5.153, 4.149, 10.57], [8.383, 5.905, 6.063], [7.542, 0.557, 7.837], [5.347, 9.317, 7.589], [9.937, 8.491, 5.853], [5.214, 8.133, 8.704], [2.143, 9.734, 5.778], [0.83, 5.339, 11.526], [9.06, 5.009, 12.666], [3.873, 8.483, 9.523], [0.689, 0.221, 10.285], [5.153, 6.782, 7.789], [8.458, 3.424, 7.928], [3.315, 3.621, 15.265], [2.932, 2.97, 8.843], [7.282, 9.326, 11.992], [5.375, 6.476, 6.192], [6.402, 5.47, 12.367], [8.534, 5.994, 7.688], [2.72, 7.713, 11.733], [9.028, 3.075, 6.43], [6.082, 0.596, 13.765], [3.694, 10.372, 11.959], [8.937, 9.77, 5.943], [8.313, 7.034, 11.191], [9.098, 7.178, 5.316], [3.725, 9.862, 5.337], [1.899, 6.135, 6.836], [8.25, 1.499, 10.096], [8.52, 4.809, 8.799], [7.598, 8.402, 10.718], [2.922, 4.879, 6.597], [5.168, 9.394, 5.961], [10.449, 7.977, 7.308], [9.202, 1.752, 11.467], [0.84, 8.941, 5.074], [6.348, 7.966, 9.801], [1.838, 1.282, 10.556], [10.152, 3.002, 11.148], [6.524, 1.804, 12.82], [6.382, 10.398, 5.528], [2.355, 1.893, 7.789], [2.451, 8.12, 10.204], [4.027, 2.007, 9.596], [0.149, 5.384, 13.004], [8.192, 1.866, 5.734], [2.769, 4.839, 14.32], [2.261, 3.598, 5.805], [1.761, 7.09, 9.153], [8.988, 4.465, 5.579], [0.502, 4.208, 10.436], [7.842, 5.564, 11.73], [3.926, 2.389, 23.501], [2.083, 0.724, 16.676], [2.637, 4.142, 23.871], [9.233, 8.124, 17.085], [1.261, 4.141, 22.401], [0.138, 9.391, 22.104], [7.918, 5.884, 21.91], [7.913, 9.386, 21.91], [10.265, 1.497, 15.563], [3.923, 9.389, 23.502], [0.105, 2.346, 18.717], [5.392, 5.89, 22.103], [5.077, 7.639, 23.922], [2.244, 9.436, 18.629], [2.664, 9.389, 21.918], [7.882, 5.843, 19.786], [1.439, 4.229, 20.338], [1.248, 7.562, 15.209], [6.758, 4.107, 20.272], [7.882, 7.638, 23.862], [9.71, 5.348, 19.393], [10.18, 10.002, 17.727], [1.26, 7.642, 22.403], [6.714, 7.58, 20.3], [2.632, 0.639, 23.873], [7.212, 9.389, 19.602], [4.819, 9.234, 19.035], [3.928, 5.889, 23.499], [1.184, 0.647, 20.349], [6.512, 4.141, 22.396], [6.454, 0.7, 20.243], [10.323, 7.642, 23.926], [5.079, 4.14, 23.923], [2.634, 7.642, 23.874], [10.109, 0.411, 11.511], [3.545, 2.86, 12.28], [9.171, 9.389, 23.494], [2.668, 5.893, 21.918], [0.141, 2.392, 22.105], [5.387, 9.391, 22.106], [2.863, 6.521, 18.704], [9.173, 2.39, 23.494], [8.949, 2.093, 19.773], [3.847, 0.075, 17.786], [5.074, 0.64, 23.925], [5.767, 2.532, 19.182], [7.881, 0.642, 23.859], [10.321, 0.64, 23.923], [5.114, 3.323, 16.252], [8.997, 0.145, 19.91], [7.884, 4.143, 23.872], [7.623, 2.326, 18.442], [6.504, 0.641, 22.393], [7.915, 2.398, 21.911], [0.259, 9.481, 19.609], [0.144, 5.892, 22.11], [10.326, 4.139, 23.925], [10.349, 9.12, 15.449], [1.258, 0.641, 22.401], [9.173, 5.888, 23.497], [5.256, 1.545, 17.135], [7.148, 8.948, 14.933], [6.507, 7.641, 22.393], [2.239, 3.68, 18.032], [3.201, 8.098, 19.705], [7.188, 5.802, 18.012], [5.045, 3.98, 18.019], [2.666, 2.387, 21.919], [1.102, 5.465, 18.614], [5.389, 2.391, 22.105], [1.99, 2.444, 19.681], [1.192, 7.8, 20.307], [4.562, 9.467, 16.263], [9.062, 8.149, 19.146], [2.286, 8.991, 14.23], [3.43, 1.462, 11.324], [6.031, 8.592, 16.291], [1.033, 3.042, 16.383], [8.389, 6.692, 15.978], [4.968, 4.229, 12.35], [6.19, 2.747, 9.554], [3.812, 1.617, 19.268], [0.554, 7.261, 17.177], [0.254, 4.763, 16.855], [5.751, 6.887, 16.152], [6.66, 4.466, 15.763], [5.893, 3.144, 13.458], [3.35, 8.897, 12.895], [3.799, 5.241, 13.137], [0.458, 0.08, 16.265], [5.903, 1.58, 11.324], [4.959, 8.378, 13.307], [2.614, 6.155, 15.215], [7.232, 9.02, 17.55], [0.196, 6.786, 13.753], [6.356, 9.394, 13.478]]}, "structure_after_r2SCAN": {"cell_angstrom": [10.5, 10.5, 29.0], "elements": "O O O O O O O O Si O Si O O O Si O Si O O Si O Si O O Si Si Si O O O Si O O O Si O Si O O O Si O O O O O O O O Si Si Si Si O Si O O O O Si O O Si O Si O Si O O O Si Si Hf O O Hf Hf O O O O Hf O O O O O Hf O Hf O O O O Hf O O Hf O Hf O Hf O O O O O O Hf O O O O Hf Hf Hf O Hf O O Hf O O O Hf O Hf O O O Hf Hf O O Hf O Hf O O O Hf O Hf O O O O Ge Ge Ce O Ge Ce O O O O O O Ge O Ge O O O O O Ge", "tags": "001010101101101100101000000111100101010101101000101000101111001110101011212122221212212111121121211212122211222212112122112122122122112111121211111111111111111111111111", "positions_angstrom": [[5.346, 7.885, 5.393], [6.791, 5.822, 5.794], [10.234, 0.507, 8.915], [0.037, 2.566, 6.609], [7.626, 4.744, 10.143], [3.437, 4.273, 8.028], [10.059, 4.844, 9.288], [1.665, 0.792, 5.641], [6.825, 6.061, 16.423], [8.451, 9.333, 9.704], [1.586, 2.216, 6.403], [8.103, 1.988, 12.667], [1.32, 9.318, 10.162], [2.336, 8.826, 7.139], [8.623, 0.302, 9.098], [1.827, 3.682, 9.767], [7.77, 0.373, 6.242], [4.191, 5.452, 5.769], [1.069, 4.43, 13.89], [1.474, 7.513, 7.616], [5.048, 4.207, 10.615], [8.383, 5.905, 6.063], [7.542, 0.557, 7.837], [5.347, 9.317, 7.589], [9.937, 8.491, 5.853], [5.214, 8.133, 8.704], [2.143, 9.734, 5.778], [0.789, 5.351, 11.529], [8.999, 5.014, 12.629], [3.862, 8.478, 9.5], [0.652, 0.242, 10.302], [5.153, 6.782, 7.789], [8.458, 3.424, 7.928], [3.162, 3.686, 15.305], [2.932, 2.97, 8.843], [7.242, 9.359, 12.006], [5.375, 6.476, 6.192], [6.333, 5.524, 12.34], [8.534, 5.994, 7.688], [2.681, 7.744, 11.723], [9.028, 3.075, 6.43], [5.982, 0.641, 13.742], [3.65, 10.378, 11.932], [8.937, 9.77, 5.943], [8.284, 7.058, 11.184], [9.098, 7.178, 5.316], [3.725, 9.862, 5.337], [1.899, 6.135, 6.836], [8.196, 1.521, 10.115], [8.52, 4.809, 8.799], [7.572, 8.436, 10.743], [2.922, 4.879, 6.597], [5.168, 9.394, 5.961], [10.449, 7.977, 7.308], [9.156, 1.764, 11.493], [0.84, 8.941, 5.074], [6.347, 7.988, 9.793], [1.785, 1.316, 10.586], [10.11, 3.003, 11.142], [6.469, 1.864, 12.856], [6.382, 10.398, 5.528], [2.355, 1.893, 7.789], [2.437, 8.148, 10.199], [3.999, 2.01, 9.615], [0.075, 5.431, 13.0], [8.192, 1.866, 5.734], [2.64, 4.898, 14.369], [2.261, 3.598, 5.805], [1.749, 7.104, 9.151], [8.988, 4.465, 5.579], [0.483, 4.206, 10.452], [7.782, 5.608, 11.734], [3.711, 2.543, 23.502], [1.9, 0.832, 16.646], [2.422, 4.296, 23.872], [9.046, 8.263, 17.09], [1.045, 4.295, 22.402], [-0.077, 9.545, 22.106], [7.703, 6.038, 21.912], [7.697, 9.54, 21.911], [10.066, 1.597, 15.51], [3.708, 9.543, 23.503], [-0.106, 2.499, 18.705], [5.176, 6.044, 22.104], [4.862, 7.793, 23.923], [2.044, 9.578, 18.64], [2.449, 9.543, 21.92], [7.654, 5.997, 19.798], [1.215, 4.374, 20.337], [1.082, 7.651, 15.218], [6.532, 4.274, 20.291], [7.667, 7.792, 23.864], [9.49, 5.51, 19.395], [9.99, 10.131, 17.699], [1.044, 7.796, 22.404], [6.512, 7.735, 20.302], [2.416, 0.793, 23.874], [7.045, 9.539, 19.625], [4.604, 9.357, 18.99], [3.713, 6.043, 23.5], [0.96, 0.81, 20.346], [6.296, 4.295, 22.397], [6.232, 0.828, 20.248], [10.108, 7.796, 23.927], [4.864, 4.294, 23.925], [2.419, 7.796, 23.876], [10.057, 0.416, 11.518], [3.48, 2.891, 12.301], [8.956, 9.543, 23.495], [2.453, 6.047, 21.919], [-0.074, 2.546, 22.106], [5.172, 9.545, 22.107], [2.655, 6.659, 18.69], [8.958, 2.544, 23.496], [8.774, 2.24, 19.808], [3.646, 0.216, 17.792], [4.859, 0.794, 23.927], [5.573, 2.656, 19.261], [7.666, 0.796, 23.86], [10.106, 0.794, 23.924], [4.928, 3.463, 16.359], [8.798, 0.293, 19.906], [7.669, 4.297, 23.873], [7.429, 2.507, 18.506], [6.289, 0.795, 22.395], [7.7, 2.552, 21.912], [0.076, 9.632, 19.604], [-0.072, 6.046, 22.111], [10.11, 4.293, 23.926], [10.218, 9.23, 15.405], [1.043, 0.795, 22.402], [8.958, 6.042, 23.498], [5.109, 1.682, 17.206], [7.052, 9.063, 14.98], [6.292, 7.795, 22.394], [2.018, 3.826, 18.027], [3.0, 8.221, 19.704], [6.957, 5.989, 18.018], [4.817, 4.116, 18.107], [2.451, 2.541, 21.92], [0.907, 5.591, 18.618], [5.173, 2.545, 22.106], [1.779, 2.593, 19.679], [0.991, 7.942, 20.303], [4.416, 9.684, 16.206], [8.876, 8.305, 19.13], [2.209, 9.018, 14.204], [3.367, 1.484, 11.37], [5.859, 8.777, 16.321], [0.772, 3.19, 16.388], [8.196, 6.821, 15.979], [4.879, 4.295, 12.407], [6.128, 2.82, 9.633], [3.587, 1.745, 19.262], [0.377, 7.394, 17.15], [0.006, 4.919, 16.866], [5.553, 7.077, 16.142], [6.426, 4.633, 15.781], [5.85, 3.218, 13.455], [3.307, 8.912, 12.912], [3.693, 5.287, 13.184], [0.279, 0.205, 16.238], [5.863, 1.651, 11.345], [4.932, 8.403, 13.249], [2.442, 6.23, 15.225], [7.063, 9.189, 17.559], [0.079, 6.845, 13.718], [6.302, 9.442, 13.498]]}, "run_times": ["melt and quench of 2 cells with the learned potential PET-MAD, 64 runs (168 atoms): 2,099 to 6,248 s each on 4 vCPUs (AMD EPYC, Intel Xeon).", "r²SCAN relaxation, 127 runs (168 atoms): 336 to 10,335 s each on 16 vCPUs (AMD EPYC, Intel Xeon).", "HSE06 single point, 4 runs (168 atoms): 605 to 1,280 s each on 16 vCPUs (AMD EPYC, Intel Xeon)."]}